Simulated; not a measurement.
{"material": "NiBi₂ on AlN(000-1)", "family": "contacts to nitride semiconductors", "design": {"semiconductor": "AlN", "face": "(000-1)", "contact": "NiBi2"}, "name": "NiBi₂ on AlN(000-1)", "semiconductor": "AlN", "semiconductor_face": "(000-1)", "contact": "NiBi2", "contact_structure": "relaxed from COD 4003075", "contact_space_group": "C2/m", "spin": "none, so any magnetic order is left out", "terminating_element": null, "segregated_element": null, "method": "Periodic cells of alternating semiconductor and contact, each with two interfaces and its own orientation of the contact, which takes the strain. The learned potential PET-MAD chose each cell's endings and arrangement. Our DFT code then relaxed all but the semiconductor's middle in r²SCAN (PAW, 480 eV). A barrier joins r²SCAN's Fermi level to the bulk's HSE06 band edges through the electrostatic potential in that middle, with spin–orbit coupling in the valence edge. It is the named face's, and the interface energy is the mean of that face's and the opposite one's. The interface energy is against the bulk semiconductor and the strained contact, whose strain energy is the learned potential's, at the chemical potentials given, which are in the middle of any range that is left free, and against the pure element for any added atoms. That with no reservoir has each cell at the potentials that favour it least, of those that the two crystals allow. A relaxation has settled once its forces are under 0.12 eV/Å and the next step promises under 0.03 eV, or once they are under 0.35 eV/Å and two steps have gained under 0.03 eV.", "check_against_measurements": {"summary": "This method failed its comparison with measurements on such contacts. Against published electron barriers of 13 contacts on GaN and AlN, it was 1.16 eV off (root mean square), though studies of n-type and p-type layers differ by more than that among themselves. Within one study, the difference between two contacts was 1.00 eV off, which is worse than the 0.42 eV of predicting none. AlGaN₂, BN, most compounds and interface energies are unchecked. That comparison came before the search was made to favour stoichiometric faces, and a rerun of most of its cases was still worse than predicting none. The calculated gaps of GaN and AlN are 3.15 and 5.61 eV, against a measured 3.43 (Liu et al., MRS Proceedings) and 6.02 (Physical Review B 82, 075208, 2010). So these values are this method's, and aren't known to be a real contact's.", "properties": {}}, "notes": ["on this polar face the barrier is rough, as the potential's slope in the semiconductor's middle is followed in a straight line to the face", "every interface is clean and at 0 K; the search lets the outer 3 to 4 Å of each crystal mix, which for a reactive metal can take up most or all of the contact, as that may be only 11 Å thick", "the search is short and can miss the lowest arrangement, and the barriers have no image lowering or band bending", "the k-mesh is shifted to leave out the zone's centre, so states at a band's very edge aren't sampled; a negative barrier means that the Fermi level lies in the band, and its size is rough", "VASP supplied the band edges' small steps from the k-mesh to the true extrema, and the spin–orbit shift", "in choosing the cells, any more or less N than a stoichiometric face has was priced at whichever end of the semiconductor's range of chemical potentials favours it least", "the search could add or remove outer atoms, so the element that meets the contact needn't be the one that usually ends this face"], "electron_barrier_eV": 3.38, "hole_barrier_eV": 2.23, "hse06_band_gap_eV": 5.61, "interface_energy_J_per_m2": 2.15, "interface_energy_with_no_reservoir_J_per_m2": 2.15, "values_are": "means over the cells", "cells_without_a_result": 0, "barrier_standard_error_eV": 0.18, "barrier_standard_error_is": "from these cells' scatter", "chemical_potentials_against_the_elements_eV": {"Al": -1.63, "N": -1.63, "Ni": 0.02, "Bi": 0.02}, "cells": [{"contact_face": "(100)", "contact_strains_percent": [2.0, -3.2], "area_angstrom2": 66.8, "formula": "Al72Bi36N72Ni13", "electron_barrier_eV": 2.94, "hole_barrier_eV": 2.67, "interface_energy_J_per_m2": 1.9, "rough_electron_barrier_at_the_opposite_face_eV": 2.29, "k_mesh": [6, 2, 1], "largest_force_eV_per_angstrom": 0.083, "relaxation_settled": true, "thickest_mixed_layer_angstrom": 0.0, "contact_atoms": 49, "contact_atoms_over_3.6_angstrom_from_the_semiconductors": 36, "structure_from_the_learned_potential": {"lattice_angstrom": [[4.659, 2.69, 0.0], [-6.212, 10.759, 0.0], [-1.107, 1.715, 42.252]], "species": ["Bi", "Bi", "Bi", "Bi", "Bi", "Bi", "Al", "Al", "Al", "Al", "Al", "Al", "Al", "Al", "N", "N", "N", "N", "N", "N", "N", "N", "Al", "Al", "Al", "Al", "Al", "Al", "Al", "Al", "N", "N", "N", "N", "N", "N", "N", "N", "Al", "Al", "Al", "Al", "Al", "Al", "Al", "Al", "N", "N", "N", "N", "N", "N", "N", "N", "Al", "Al", "Al", "Al", "Al", "Al", "Al", "Al", "N", "N", "N", "N", "N", "N", "N", "N", "Al", "Al", "Al", "Al", "Al", "Al", "Al", "Al", "N", "N", "N", "N", "N", "N", "N", "N", "Al", "Al", "Al", "Al", "Al", "Al", "Al", "Al", "N", "N", "N", "N", "N", "N", "N", "N", "Al", "Al", "Al", "Al", "Al", "Al", "Al", "Al", "N", "N", "N", "N", "N", "N", "N", "N", "Al", "Al", "Al", "Al", "Al", "Al", "Al", "Al", "N", "N", "N", "N", "N", "N", "N", "N", "Al", "Al", "Al", "Al", "Al", "Al", "Al", "Al", "N", "N", "N", "N", "N", "N", "N", "N", "Ni", "Bi", "Bi", "Bi", "Bi", "Bi", "Bi", "Bi", "Bi", "Bi", "Bi", "Bi", "Bi", "Ni", "Ni", "Ni", "Ni", "Ni", "Ni", "Bi", "Bi", "Bi", "Bi", "Bi", "Bi", "Bi", "Bi", "Bi", "Bi", "Bi", "Bi", "Ni", "Ni", "Ni", "Ni", "Ni", "Ni", "Bi", "Bi", "Bi", "Bi", "Bi", "Bi"], "cartesian_positions_angstrom": [[-1.215, 2.902, -13.147], [1.771, 2.331, -13.094], [-0.214, 5.775, -13.085], [-5.223, 10.13, -12.944], [-3.166, 6.587, -12.927], [-2.129, 9.563, -12.836], [1.595, 2.673, -10.288], [0.005, 5.425, -10.285], [-1.511, 2.716, -10.272], [-3.112, 5.449, -10.237], [-6.153, 10.72, -10.238], [-1.617, 8.094, -10.222], [-3.108, 10.689, -10.22], [-0.033, 10.736, -10.125], [3.157, 3.592, -9.73], [1.582, 6.317, -9.727], [0.049, 3.614, -9.714], [-4.627, 11.644, -9.654], [-1.548, 6.305, -9.647], [-0.046, 8.946, -9.63], [-1.587, 11.626, -9.63], [-3.161, 8.932, -9.57], [3.121, 3.593, -7.777], [1.565, 6.286, -7.776], [0.02, 3.598, -7.779], [-4.653, 11.659, -7.736], [-1.548, 6.279, -7.732], [-0.015, 8.95, -7.701], [-1.572, 11.65, -7.702], [-3.123, 8.955, -7.67], [-1.538, 2.697, -7.221], [1.567, 2.7, -7.204], [0.017, 5.385, -7.202], [0.0, 0.004, -7.187], [1.555, 8.066, -7.185], [-3.118, 10.755, -7.152], [-1.562, 8.06, -7.15], [-0.022, 10.745, -7.153], [-4.667, 8.064, -5.24], [-3.112, 10.763, -5.243], [1.558, 8.062, -5.261], [-1.553, 8.061, -5.241], [3.112, 5.382, -5.283], [0.009, 5.377, -5.274], [-0.003, 0.008, -5.262], [1.557, 2.697, -5.275], [-1.557, 11.661, -4.687], [1.548, 0.904, -4.692], [0.003, 8.959, -4.687], [-3.109, 8.964, -4.687], [1.558, 6.271, -4.697], [-1.548, 6.267, -4.692], [3.105, 3.592, -4.698], [0.002, 3.586, -4.701], [-1.553, 11.656, -2.781], [1.553, 0.897, -2.781], [0.0, 8.966, -2.781], [-3.106, 8.966, -2.781], [1.553, 6.276, -2.781], [-1.553, 6.276, -2.781], [3.106, 3.586, -2.781], [0.0, 3.586, -2.781], [-4.659, 8.069, -2.193], [-3.106, 10.759, -2.193], [1.553, 8.069, -2.193], [-1.553, 8.069, -2.193], [3.106, 5.38, -2.193], [0.0, 5.38, -2.193], [0.0, 0.0, -2.193], [1.553, 2.69, -2.193], [-4.659, 8.069, -0.294], [-3.106, 10.759, -0.294], [1.553, 8.069, -0.294], [-1.553, 8.069, -0.294], [3.106, 5.38, -0.294], [0.0, 5.38, -0.294], [0.0, 0.0, -0.294], [1.553, 2.69, -0.294], [-1.553, 11.656, 0.294], [1.553, 0.897, 0.294], [0.0, 8.966, 0.294], [-3.106, 8.966, 0.294], [1.553, 6.276, 0.294], [-1.553, 6.276, 0.294], [3.106, 3.586, 0.294], [0.0, 3.586, 0.294], [-1.553, 11.656, 2.193], [1.553, 0.897, 2.193], [0.0, 8.966, 2.193], [-3.106, 8.966, 2.193], [1.553, 6.276, 2.193], [-1.553, 6.276, 2.193], [3.106, 3.586, 2.193], [0.0, 3.586, 2.193], [-4.659, 8.069, 2.781], [-3.106, 10.759, 2.781], [1.553, 8.069, 2.781], [-1.553, 8.069, 2.781], [3.106, 5.38, 2.781], [0.0, 5.38, 2.781], [0.0, 0.0, 2.781], [1.553, 2.69, 2.781], [-4.66, 8.068, 4.689], [-3.103, 10.754, 4.686], [1.549, 8.078, 4.675], [-1.555, 8.073, 4.686], [3.109, 5.38, 4.674], [-0.002, 5.388, 4.669], [0.006, -0.009, 4.675], [1.559, 2.683, 4.669], [-1.553, 11.65, 5.302], [1.556, 0.886, 5.282], [-0.005, 8.968, 5.302], [-3.11, 8.963, 5.304], [1.55, 6.288, 5.252], [-1.56, 6.282, 5.282], [3.114, 3.577, 5.252], [0.011, 3.592, 5.24], [0.021, 3.599, 7.118], [3.114, 3.577, 7.134], [1.55, 6.288, 7.134], [1.551, 0.889, 7.177], [-1.56, 6.279, 7.177], [-3.113, 8.962, 7.206], [-1.557, 11.654, 7.205], [-0.004, 8.963, 7.205], [-1.54, 2.697, 7.651], [0.005, 5.388, 7.731], [1.563, 2.688, 7.731], [4.653, 2.693, 7.799], [1.554, 8.062, 7.8], [-1.56, 8.067, 7.82], [-3.111, 10.754, 7.819], [-0.007, 10.754, 7.838], [-1.51, 2.712, 9.497], [0.032, 5.363, 9.623], [1.556, 2.723, 9.622], [-1.551, 8.042, 9.718], [4.622, 2.742, 9.705], [-3.127, 10.771, 9.717], [1.582, 8.009, 9.706], [-0.011, 10.752, 9.739], [-0.004, 3.582, 10.14], [3.063, 3.668, 10.212], [1.604, 6.196, 10.214], [1.535, 0.936, 10.258], [-1.526, 6.239, 10.26], [0.019, 8.93, 10.296], [-1.574, 11.688, 10.296], [-3.106, 8.964, 10.318], [-0.022, 3.572, 12.083], [2.28, 4.902, 12.143], [1.281, 1.366, 12.521], [-1.281, 5.804, 12.523], [0.133, 8.682, 12.578], [-1.731, 11.909, 12.58], [-3.097, 8.97, 12.617], [-0.78, 10.272, 15.714], [3.36, 3.089, 15.608], [1.282, 6.692, 15.608], [-4.066, 10.761, 16.378], [0.085, 3.598, 16.284], [-1.997, 7.18, 16.381], [-1.709, 12.143, 17.452], [2.438, 4.958, 17.375], [0.376, 8.532, 17.452], [-2.112, 9.503, 17.878], [2.035, 2.343, 17.795], [-0.026, 5.912, 17.795], [-4.386, 8.188, 18.831], [-0.245, 1.046, 18.769], [-2.29, 4.586, 18.771], [-3.048, 11.382, 19.647], [1.109, 4.186, 19.592], [-0.953, 7.75, 19.644], [-5.641, 9.87, 22.091], [-1.503, 2.696, 22.108], [-3.569, 6.277, 22.108], [1.92, 2.275, 22.973], [-0.152, 5.86, 22.962], [-2.223, 9.454, 22.971], [-0.36, 0.953, 23.907], [-2.441, 4.542, 23.926], [-4.508, 8.138, 23.902], [-2.293, 11.799, 24.304], [1.846, 4.619, 24.316], [-0.231, 8.214, 24.314], [-4.613, 10.458, 25.362], [-0.472, 3.275, 25.346], [-2.553, 6.88, 25.348], [2.977, 2.884, 26.114], [0.879, 6.458, 26.121], [-1.163, 10.061, 26.112]]}, "structure_relaxed_in_r2scan": {"lattice_angstrom": [[4.659, 2.69, 0.0], [-6.212, 10.759, 0.0], [-1.058, 1.736, 42.213]], "species": ["Bi", "Bi", "Bi", "Bi", "Bi", "Bi", "Al", "Al", "Al", "Al", "Al", "Al", "Al", "Al", "N", "N", "N", "N", "N", "N", "N", "N", "Al", "Al", "Al", "Al", "Al", "Al", "Al", "Al", "N", "N", "N", "N", "N", "N", "N", "N", "Al", "Al", "Al", "Al", "Al", "Al", "Al", "Al", "N", "N", "N", "N", "N", "N", "N", "N", "Al", "Al", "Al", "Al", "Al", "Al", "Al", "Al", "N", "N", "N", "N", "N", "N", "N", "N", "Al", "Al", "Al", "Al", "Al", "Al", "Al", "Al", "N", "N", "N", "N", "N", "N", "N", "N", "Al", "Al", "Al", "Al", "Al", "Al", "Al", "Al", "N", "N", "N", "N", "N", "N", "N", "N", "Al", "Al", "Al", "Al", "Al", "Al", "Al", "Al", "N", "N", "N", "N", "N", "N", "N", "N", "Al", "Al", "Al", "Al", "Al", "Al", "Al", "Al", "N", "N", "N", "N", "N", "N", "N", "N", "Al", "Al", "Al", "Al", "Al", "Al", "Al", "Al", "N", "N", "N", "N", "N", "N", "N", "N", "Ni", "Bi", "Bi", "Bi", "Bi", "Bi", "Bi", "Bi", "Bi", "Bi", "Bi", "Bi", "Bi", "Ni", "Ni", "Ni", "Ni", "Ni", "Ni", "Bi", "Bi", "Bi", "Bi", "Bi", "Bi", "Bi", "Bi", "Bi", "Bi", "Bi", "Bi", "Ni", "Ni", "Ni", "Ni", "Ni", "Ni", "Bi", "Bi", "Bi", "Bi", "Bi", "Bi"], "cartesian_positions_angstrom": [[-1.233, 2.888, -13.142], [1.767, 2.335, -13.098], [-0.209, 5.762, -13.094], [-5.219, 10.111, -12.924], [-3.179, 6.589, -12.916], [-2.087, 9.575, -12.829], [1.598, 2.675, -10.304], [0.008, 5.427, -10.302], [-1.505, 2.718, -10.31], [-3.116, 5.454, -10.269], [-6.151, 10.715, -10.27], [-1.622, 8.1, -10.234], [-3.11, 10.685, -10.234], [-0.045, 10.731, -10.208], [3.161, 3.595, -9.728], [1.586, 6.32, -9.726], [0.051, 3.616, -9.706], [-4.63, 11.647, -9.653], [-1.548, 6.305, -9.651], [-0.048, 8.948, -9.629], [-1.589, 11.624, -9.63], [-3.177, 8.925, -9.579], [3.123, 3.592, -7.799], [1.566, 6.288, -7.798], [0.021, 3.599, -7.794], [-4.652, 11.657, -7.754], [-1.549, 6.281, -7.752], [-0.018, 8.955, -7.726], [-1.57, 11.647, -7.727], [-3.131, 8.952, -7.696], [-1.539, 2.698, -7.209], [1.568, 2.7, -7.192], [0.016, 5.388, -7.192], [0.0, 0.002, -7.177], [1.554, 8.068, -7.176], [-3.118, 10.752, -7.145], [-1.566, 8.062, -7.144], [-0.024, 10.745, -7.14], [-4.668, 8.064, -5.248], [-3.112, 10.761, -5.252], [1.556, 8.063, -5.27], [-1.555, 8.063, -5.251], [3.111, 5.382, -5.29], [0.008, 5.379, -5.281], [-0.003, 0.006, -5.271], [1.557, 2.697, -5.282], [-1.558, 11.661, -4.678], [1.548, 0.904, -4.684], [0.002, 8.959, -4.678], [-3.11, 8.964, -4.677], [1.558, 6.273, -4.689], [-1.549, 6.268, -4.684], [3.106, 3.593, -4.689], [0.002, 3.587, -4.693], [-1.553, 11.656, -2.781], [1.553, 0.897, -2.781], [0.0, 8.966, -2.781], [-3.106, 8.966, -2.781], [1.553, 6.276, -2.781], [-1.553, 6.276, -2.781], [3.106, 3.586, -2.781], [0.0, 3.586, -2.781], [-4.659, 8.069, -2.193], [-3.106, 10.759, -2.193], [1.553, 8.069, -2.193], [-1.553, 8.069, -2.193], [3.106, 5.38, -2.193], [0.0, 5.38, -2.193], [0.0, 0.0, -2.193], [1.553, 2.69, -2.193], [-4.659, 8.069, -0.294], [-3.106, 10.759, -0.294], [1.553, 8.069, -0.294], [-1.553, 8.069, -0.294], [3.106, 5.38, -0.294], [0.0, 5.38, -0.294], [0.0, 0.0, -0.294], [1.553, 2.69, -0.294], [-1.553, 11.656, 0.294], [1.553, 0.897, 0.294], [0.0, 8.966, 0.294], [-3.106, 8.966, 0.294], [1.553, 6.276, 0.294], [-1.553, 6.276, 0.294], [3.106, 3.586, 0.294], [0.0, 3.586, 0.294], [-1.553, 11.656, 2.193], [1.553, 0.897, 2.193], [0.0, 8.966, 2.193], [-3.106, 8.966, 2.193], [1.553, 6.276, 2.193], [-1.553, 6.276, 2.193], [3.106, 3.586, 2.193], [0.0, 3.586, 2.193], [-4.659, 8.069, 2.781], [-3.106, 10.759, 2.781], [1.553, 8.069, 2.781], [-1.553, 8.069, 2.781], [3.106, 5.38, 2.781], [0.0, 5.38, 2.781], [0.0, 0.0, 2.781], [1.553, 2.69, 2.781], [-4.662, 8.067, 4.696], [-3.104, 10.753, 4.692], [1.547, 8.078, 4.682], [-1.557, 8.073, 4.692], [3.108, 5.38, 4.682], [-0.004, 5.386, 4.677], [0.005, -0.01, 4.682], [1.557, 2.682, 4.677], [-1.554, 11.648, 5.297], [1.555, 0.885, 5.273], [-0.006, 8.968, 5.297], [-3.111, 8.962, 5.299], [1.549, 6.287, 5.244], [-1.562, 6.283, 5.273], [3.114, 3.577, 5.244], [0.011, 3.592, 5.237], [0.021, 3.597, 7.13], [3.114, 3.574, 7.137], [1.547, 6.288, 7.137], [1.552, 0.886, 7.18], [-1.561, 6.278, 7.18], [-3.114, 8.96, 7.214], [-1.559, 11.651, 7.213], [-0.006, 8.962, 7.213], [-1.544, 2.694, 7.633], [0.002, 5.391, 7.712], [1.565, 2.684, 7.712], [4.654, 2.691, 7.783], [1.553, 8.062, 7.783], [-1.562, 8.064, 7.81], [-3.114, 10.752, 7.81], [-0.008, 10.753, 7.829], [-1.514, 2.711, 9.49], [0.026, 5.363, 9.62], [1.553, 2.719, 9.62], [-1.557, 8.038, 9.727], [4.621, 2.743, 9.704], [-3.134, 10.769, 9.726], [1.582, 8.007, 9.704], [-0.014, 10.75, 9.75], [-0.004, 3.582, 10.081], [3.059, 3.667, 10.185], [1.601, 6.193, 10.186], [1.53, 0.938, 10.247], [-1.527, 6.233, 10.247], [0.02, 8.924, 10.282], [-1.578, 11.691, 10.282], [-3.108, 8.963, 10.314], [-0.036, 3.562, 12.049], [2.267, 4.894, 12.139], [1.266, 1.364, 12.547], [-1.288, 5.79, 12.548], [0.136, 8.643, 12.584], [-1.761, 11.93, 12.584], [-3.101, 8.966, 12.65], [-0.847, 10.249, 15.62], [3.294, 3.064, 15.549], [1.208, 6.664, 15.547], [-4.097, 10.763, 16.334], [0.043, 3.587, 16.247], [-2.027, 7.174, 16.336], [-1.78, 12.112, 17.376], [2.355, 4.925, 17.306], [0.3, 8.506, 17.374], [-2.116, 9.516, 17.826], [2.022, 2.352, 17.771], [-0.038, 5.918, 17.774], [-4.406, 8.191, 18.721], [-0.272, 1.037, 18.674], [-2.325, 4.592, 18.675], [-3.051, 11.385, 19.612], [1.096, 4.193, 19.569], [-0.965, 7.77, 19.61], [-5.626, 9.869, 22.0], [-1.485, 2.703, 22.002], [-3.557, 6.29, 22.008], [1.956, 2.288, 22.901], [-0.117, 5.885, 22.882], [-2.19, 9.471, 22.903], [-0.344, 0.968, 23.798], [-2.415, 4.556, 23.809], [-4.487, 8.142, 23.806], [-2.23, 11.834, 24.257], [1.912, 4.657, 24.243], [-0.162, 8.251, 24.252], [-4.569, 10.486, 25.262], [-0.418, 3.31, 25.241], [-2.494, 6.908, 25.251], [3.033, 2.921, 26.027], [0.94, 6.49, 26.021], [-1.106, 10.092, 26.032]]}}, {"contact_face": "(110)", "contact_strains_percent": [2.5, -2.0], "area_angstrom2": 75.2, "formula": "Al81Bi32N81Ni18", "electron_barrier_eV": 3.38, "hole_barrier_eV": 2.23, "interface_energy_J_per_m2": 2.23, "rough_electron_barrier_at_the_opposite_face_eV": 2.21, "k_mesh": [4, 4, 1], "largest_force_eV_per_angstrom": 0.046, "relaxation_settled": true, "thickest_mixed_layer_angstrom": 0.0, "contact_atoms": 50, "contact_atoms_over_3.6_angstrom_from_the_semiconductors": 33, "structure_from_the_learned_potential": {"lattice_angstrom": [[6.212, 5.38, 0.0], [-4.659, 8.069, 0.0], [-0.867, -3.911, 38.726]], "species": ["Bi", "Bi", "Ni", "Ni", "Bi", "Bi", "Bi", "Bi", "Ni", "Bi", "Bi", "Ni", "Ni", "Al", "Al", "Al", "Al", "Al", "Al", "Al", "Al", "Al", "N", "N", "N", "N", "N", "N", "N", "N", "N", "Al", "Al", "Al", "Al", "Al", "Al", "Al", "Al", "Al", "N", "N", "N", "N", "N", "N", "N", "N", "N", "Al", "Al", "Al", "Al", "Al", "Al", "Al", "Al", "Al", "N", "N", "N", "N", "N", "N", "N", "N", "N", "Al", "Al", "Al", "Al", "Al", "Al", "Al", "Al", "Al", "N", "N", "N", "N", "N", "N", "N", "N", "N", "Al", "Al", "Al", "Al", "Al", "Al", "Al", "Al", "Al", "N", "N", "N", "N", "N", "N", "N", "N", "N", "Al", "Al", "Al", "Al", "Al", "Al", "Al", "Al", "Al", "N", "N", "N", "N", "N", "N", "N", "N", "N", "Al", "Al", "Al", "Al", "Al", "Al", "Al", "Al", "Al", "N", "N", "N", "N", "N", "N", "N", "N", "N", "Al", "Al", "Al", "Al", "Al", "Al", "Al", "Al", "Al", "N", "N", "N", "N", "N", "N", "N", "N", "N", "Al", "Al", "Al", "Al", "Al", "Al", "Al", "Al", "Al", "N", "N", "N", "N", "N", "N", "N", "N", "N", "Ni", "Ni", "Ni", "Bi", "Bi", "Bi", "Bi", "Bi", "Bi", "Ni", "Ni", "Bi", "Bi", "Bi", "Bi", "Ni", "Ni", "Bi", "Bi", "Bi", "Bi", "Ni", "Ni", "Bi", "Bi", "Bi", "Bi", "Ni", "Ni", "Bi", "Bi", "Bi", "Bi", "Ni", "Ni", "Bi", "Bi"], "cartesian_positions_angstrom": [[-4.141, 6.75, -15.177], [1.509, 5.288, -15.153], [4.321, 5.399, -14.888], [-0.765, 6.988, -14.779], [1.096, 8.758, -14.152], [0.756, 2.47, -13.295], [-1.34, 4.918, -13.014], [4.25, 3.476, -12.918], [1.375, 13.508, -12.946], [-2.123, 7.986, -12.806], [3.499, 6.805, -12.803], [0.675, 6.689, -12.572], [1.875, 4.635, -12.325], [1.548, 13.457, -10.436], [0.068, 5.414, -10.341], [1.536, 2.776, -10.312], [1.488, 7.974, -10.323], [3.044, 5.327, -10.208], [4.649, 8.036, -10.104], [0.017, 10.791, -10.135], [-3.033, 5.379, -10.173], [-1.555, 8.078, -10.085], [3.056, 8.939, -9.758], [-3.132, 9.017, -9.721], [-0.032, 3.61, -9.677], [1.61, 11.664, -9.718], [4.643, 6.226, -9.689], [0.02, 8.982, -9.684], [-1.51, 6.274, -9.628], [3.108, 3.556, -9.595], [1.563, 6.272, -9.561], [-3.131, 8.99, -7.776], [-0.0, 3.602, -7.745], [3.082, 8.955, -7.754], [4.659, 6.248, -7.75], [1.574, 11.674, -7.758], [0.016, 8.972, -7.726], [-1.531, 6.266, -7.714], [3.098, 3.581, -7.694], [1.553, 6.271, -7.686], [4.647, 8.062, -7.225], [-1.561, 8.083, -7.217], [-3.102, 5.37, -7.204], [-4.652, 8.07, -7.186], [0.022, 10.766, -7.192], [1.538, 2.692, -7.169], [1.551, 8.074, -7.161], [0.001, 5.373, -7.141], [3.114, 5.374, -7.152], [-3.105, 5.377, -5.267], [-1.557, 8.077, -5.273], [0.008, 10.761, -5.262], [-1.555, 2.687, -5.276], [-0.001, 5.376, -5.242], [1.554, 8.072, -5.248], [0.004, 0.001, -5.265], [1.547, 2.687, -5.256], [3.112, 5.379, -5.247], [1.558, 11.656, -4.696], [-3.106, 8.964, -4.692], [3.108, 3.581, -4.695], [3.11, 8.966, -4.696], [-1.558, 6.282, -4.7], [-0.004, 8.967, -4.697], [4.663, 6.279, -4.694], [-0.007, 3.58, -4.69], [1.554, 6.276, -4.686], [1.553, 11.656, -2.781], [-3.106, 8.966, -2.781], [3.106, 3.586, -2.781], [3.106, 8.966, -2.781], [-1.553, 6.276, -2.781], [0.0, 8.966, -2.781], [4.659, 6.276, -2.781], [0.0, 3.586, -2.781], [1.553, 6.276, -2.781], [-3.106, 5.38, -2.193], [-1.553, 8.069, -2.193], [0.0, 10.759, -2.193], [-1.553, 2.69, -2.193], [0.0, 5.38, -2.193], [1.553, 8.069, -2.193], [0.0, 0.0, -2.193], [1.553, 2.69, -2.193], [3.106, 5.38, -2.193], [-3.106, 5.38, -0.294], [-1.553, 8.069, -0.294], [0.0, 10.759, -0.294], [-1.553, 2.69, -0.294], [0.0, 5.38, -0.294], [1.553, 8.069, -0.294], [0.0, 0.0, -0.294], [1.553, 2.69, -0.294], [3.106, 5.38, -0.294], [1.553, 11.656, 0.294], [-3.106, 8.966, 0.294], [3.106, 3.586, 0.294], [3.106, 8.966, 0.294], [-1.553, 6.276, 0.294], [0.0, 8.966, 0.294], [4.659, 6.276, 0.294], [0.0, 3.586, 0.294], [1.553, 6.276, 0.294], [1.553, 11.656, 2.193], [-3.106, 8.966, 2.193], [3.106, 3.586, 2.193], [3.106, 8.966, 2.193], [-1.553, 6.276, 2.193], [0.0, 8.966, 2.193], [4.659, 6.276, 2.193], [0.0, 3.586, 2.193], [1.553, 6.276, 2.193], [-3.106, 5.38, 2.781], [-1.553, 8.069, 2.781], [0.0, 10.759, 2.781], [-1.553, 2.69, 2.781], [0.0, 5.38, 2.781], [1.553, 8.069, 2.781], [0.0, 0.0, 2.781], [1.553, 2.69, 2.781], [3.106, 5.38, 2.781], [-3.103, 5.379, 4.683], [-1.553, 8.07, 4.678], [0.0, 10.758, 4.683], [-1.552, 2.689, 4.678], [0.001, 5.381, 4.683], [1.553, 8.069, 4.681], [0.003, -0.002, 4.679], [1.553, 2.69, 4.682], [3.105, 5.382, 4.68], [1.554, 11.654, 5.274], [-3.104, 8.964, 5.278], [3.106, 3.588, 5.27], [3.106, 8.962, 5.275], [-1.552, 6.281, 5.275], [-0.003, 8.961, 5.28], [4.661, 6.274, 5.267], [-0.001, 3.586, 5.273], [1.553, 6.278, 5.279], [4.661, 6.274, 7.16], [3.104, 3.592, 7.164], [3.114, 8.957, 7.172], [-1.551, 6.284, 7.173], [1.56, 11.654, 7.17], [-0.002, 3.589, 7.172], [-0.008, 8.959, 7.178], [1.549, 6.283, 7.18], [-3.107, 8.963, 7.176], [3.108, 5.386, 7.762], [-0.0, 10.757, 7.75], [-3.096, 5.37, 7.751], [-0.005, 5.383, 7.76], [1.556, 2.688, 7.753], [1.552, 8.081, 7.784], [-1.546, 2.676, 7.77], [6.207, 5.378, 7.77], [-1.562, 8.072, 7.806], [0.003, 10.763, 9.625], [3.11, 5.403, 9.659], [-3.06, 5.353, 9.638], [1.58, 8.084, 9.686], [-0.022, 5.378, 9.667], [1.547, 2.692, 9.643], [-1.524, 2.658, 9.678], [6.191, 5.387, 9.673], [-1.596, 8.058, 9.731], [1.537, 6.288, 10.202], [1.572, 11.637, 10.162], [3.115, 3.589, 10.185], [-0.01, 8.98, 10.252], [0.024, 3.586, 10.22], [3.148, 8.951, 10.257], [-1.562, 6.271, 10.279], [-3.153, 8.988, 10.284], [4.647, 6.252, 10.308], [0.13, 3.893, 12.132], [-1.492, 6.037, 12.213], [4.591, 6.071, 12.261], [1.269, 6.263, 12.512], [1.935, 11.409, 12.403], [3.135, 3.78, 12.454], [-0.132, 9.005, 12.511], [3.873, 8.852, 12.585], [0.841, 1.39, 12.557], [5.965, 4.865, 14.372], [-0.414, 5.03, 14.244], [-2.041, 7.179, 14.62], [3.812, 6.257, 14.868], [1.238, 3.66, 15.761], [1.804, 10.529, 15.794], [-1.715, 5.24, 16.408], [4.113, 4.036, 16.247], [0.539, 6.653, 16.496], [1.582, 13.747, 16.912], [-1.01, 9.756, 17.499], [4.322, 8.341, 17.654], [0.992, 11.428, 18.222], [0.168, 4.571, 18.147], [3.079, 4.886, 18.532], [-2.383, 6.263, 18.677], [0.915, 2.549, 19.75], [1.618, 9.25, 19.639], [-1.624, 4.162, 20.13], [-0.918, 10.836, 20.0], [0.433, 5.772, 20.625], [1.123, 12.507, 20.715], [-1.405, 8.509, 21.385], [4.134, 7.338, 21.564], [0.651, 10.154, 21.924], [0.114, 3.552, 22.106], [2.973, 3.704, 22.452], [3.435, 10.452, 22.384]]}, "structure_relaxed_in_r2scan": {"lattice_angstrom": [[6.212, 5.38, 0.0], [-4.659, 8.069, 0.0], [-0.84, -3.79, 38.682]], "species": ["Bi", "Bi", "Ni", "Ni", "Bi", "Bi", "Bi", "Bi", "Ni", "Bi", "Bi", "Ni", "Ni", "Al", "Al", "Al", "Al", "Al", "Al", "Al", "Al", "Al", "N", "N", "N", "N", "N", "N", "N", "N", "N", "Al", "Al", "Al", "Al", "Al", "Al", "Al", "Al", "Al", "N", "N", "N", "N", "N", "N", "N", "N", "N", "Al", "Al", "Al", "Al", "Al", "Al", "Al", "Al", "Al", "N", "N", "N", "N", "N", "N", "N", "N", "N", "Al", "Al", "Al", "Al", "Al", "Al", "Al", "Al", "Al", "N", "N", "N", "N", "N", "N", "N", "N", "N", "Al", "Al", "Al", "Al", "Al", "Al", "Al", "Al", "Al", "N", "N", "N", "N", "N", "N", "N", "N", "N", "Al", "Al", "Al", "Al", "Al", "Al", "Al", "Al", "Al", "N", "N", "N", "N", "N", "N", "N", "N", "N", "Al", "Al", "Al", "Al", "Al", "Al", "Al", "Al", "Al", "N", "N", "N", "N", "N", "N", "N", "N", "N", "Al", "Al", "Al", "Al", "Al", "Al", "Al", "Al", "Al", "N", "N", "N", "N", "N", "N", "N", "N", "N", "Al", "Al", "Al", "Al", "Al", "Al", "Al", "Al", "Al", "N", "N", "N", "N", "N", "N", "N", "N", "N", "Ni", "Ni", "Ni", "Bi", "Bi", "Bi", "Bi", "Bi", "Bi", "Ni", "Ni", "Bi", "Bi", "Bi", "Bi", "Ni", "Ni", "Bi", "Bi", "Bi", "Bi", "Ni", "Ni", "Bi", "Bi", "Bi", "Bi", "Ni", "Ni", "Bi", "Bi", "Bi", "Bi", "Ni", "Ni", "Bi", "Bi"], "cartesian_positions_angstrom": [[-4.082, 6.685, -15.097], [1.441, 5.25, -15.078], [4.398, 5.369, -14.846], [-0.908, 6.824, -14.835], [1.034, 8.644, -14.241], [0.374, 2.534, -13.052], [-1.662, 5.0, -12.929], [4.195, 3.43, -12.95], [1.431, 13.459, -12.905], [-1.989, 8.27, -12.924], [3.313, 6.754, -12.808], [0.433, 6.643, -12.562], [1.812, 4.592, -12.324], [1.565, 13.46, -10.429], [0.054, 5.421, -10.348], [1.522, 2.776, -10.282], [1.489, 7.971, -10.317], [3.044, 5.334, -10.223], [4.66, 8.033, -10.19], [0.014, 10.799, -10.204], [-3.031, 5.368, -10.251], [-1.544, 8.07, -10.186], [3.065, 8.93, -9.743], [-3.114, 9.011, -9.709], [-0.046, 3.621, -9.645], [1.612, 11.656, -9.723], [4.653, 6.227, -9.687], [0.021, 8.99, -9.692], [-1.524, 6.284, -9.628], [3.111, 3.562, -9.597], [1.56, 6.268, -9.553], [-3.116, 8.984, -7.792], [-0.01, 3.605, -7.747], [3.088, 8.952, -7.785], [4.664, 6.252, -7.771], [1.579, 11.666, -7.788], [0.014, 8.975, -7.76], [-1.536, 6.275, -7.741], [3.103, 3.582, -7.713], [1.552, 6.272, -7.695], [4.646, 8.059, -7.199], [-1.553, 8.087, -7.193], [-3.099, 5.367, -7.193], [-4.647, 8.067, -7.185], [0.023, 10.767, -7.182], [1.539, 2.692, -7.164], [1.55, 8.078, -7.158], [-0.003, 5.38, -7.132], [3.117, 5.375, -7.146], [-3.105, 5.376, -5.278], [-1.554, 8.077, -5.277], [0.01, 10.761, -5.271], [-1.556, 2.686, -5.279], [-0.002, 5.378, -5.247], [1.554, 8.075, -5.259], [0.006, -0.001, -5.277], [1.548, 2.688, -5.264], [3.114, 5.379, -5.253], [1.559, 11.656, -4.688], [-3.106, 8.965, -4.685], [3.109, 3.582, -4.687], [3.11, 8.967, -4.686], [-1.558, 6.283, -4.688], [-0.001, 8.969, -4.686], [4.667, 6.277, -4.685], [-0.005, 3.582, -4.682], [1.556, 6.278, -4.68], [1.553, 11.656, -2.781], [-3.106, 8.966, -2.781], [3.106, 3.586, -2.781], [3.106, 8.966, -2.781], [-1.553, 6.276, -2.781], [0.0, 8.966, -2.781], [4.659, 6.276, -2.781], [0.0, 3.586, -2.781], [1.553, 6.276, -2.781], [-3.106, 5.38, -2.193], [-1.553, 8.069, -2.193], [0.0, 10.759, -2.193], [-1.553, 2.69, -2.193], [0.0, 5.38, -2.193], [1.553, 8.069, -2.193], [0.0, 0.0, -2.193], [1.553, 2.69, -2.193], [3.106, 5.38, -2.193], [-3.106, 5.38, -0.294], [-1.553, 8.069, -0.294], [0.0, 10.759, -0.294], [-1.553, 2.69, -0.294], [0.0, 5.38, -0.294], [1.553, 8.069, -0.294], [0.0, 0.0, -0.294], [1.553, 2.69, -0.294], [3.106, 5.38, -0.294], [1.553, 11.656, 0.294], [-3.106, 8.966, 0.294], [3.106, 3.586, 0.294], [3.106, 8.966, 0.294], [-1.553, 6.276, 0.294], [0.0, 8.966, 0.294], [4.659, 6.276, 0.294], [0.0, 3.586, 0.294], [1.553, 6.276, 0.294], [1.553, 11.656, 2.193], [-3.106, 8.966, 2.193], [3.106, 3.586, 2.193], [3.106, 8.966, 2.193], [-1.553, 6.276, 2.193], [0.0, 8.966, 2.193], [4.659, 6.276, 2.193], [0.0, 3.586, 2.193], [1.553, 6.276, 2.193], [-3.106, 5.38, 2.781], [-1.553, 8.069, 2.781], [0.0, 10.759, 2.781], [-1.553, 2.69, 2.781], [0.0, 5.38, 2.781], [1.553, 8.069, 2.781], [0.0, 0.0, 2.781], [1.553, 2.69, 2.781], [3.106, 5.38, 2.781], [-3.103, 5.379, 4.687], [-1.552, 8.071, 4.682], [0.002, 10.76, 4.687], [-1.55, 2.691, 4.684], [0.003, 5.383, 4.688], [1.555, 8.071, 4.685], [0.004, -0.0, 4.685], [1.554, 2.692, 4.686], [3.107, 5.384, 4.685], [1.556, 11.656, 5.266], [-3.103, 8.967, 5.268], [3.108, 3.591, 5.263], [3.109, 8.964, 5.267], [-1.551, 6.282, 5.265], [0.0, 8.964, 5.27], [4.662, 6.277, 5.261], [0.002, 3.589, 5.265], [1.556, 6.282, 5.271], [4.665, 6.278, 7.164], [3.108, 3.595, 7.166], [3.117, 8.96, 7.174], [-1.547, 6.285, 7.17], [1.563, 11.654, 7.172], [0.006, 3.591, 7.173], [-0.004, 8.962, 7.176], [1.552, 6.287, 7.18], [-3.104, 8.969, 7.175], [3.109, 5.39, 7.748], [0.002, 10.758, 7.738], [-3.091, 5.373, 7.735], [0.001, 5.386, 7.74], [1.564, 2.694, 7.742], [1.555, 8.085, 7.774], [-1.54, 2.683, 7.753], [6.213, 5.38, 7.748], [-1.559, 8.075, 7.779], [0.004, 10.767, 9.627], [3.114, 5.408, 9.656], [-3.056, 5.357, 9.636], [1.581, 8.088, 9.689], [-0.018, 5.381, 9.653], [1.556, 2.705, 9.65], [-1.513, 2.67, 9.672], [6.196, 5.387, 9.66], [-1.596, 8.055, 9.705], [1.538, 6.292, 10.187], [1.578, 11.638, 10.138], [3.126, 3.601, 10.183], [-0.018, 8.977, 10.236], [0.031, 3.6, 10.195], [3.154, 8.954, 10.237], [-1.554, 6.274, 10.234], [-3.147, 8.992, 10.245], [4.657, 6.262, 10.254], [0.155, 3.821, 12.162], [-1.513, 6.075, 12.201], [4.613, 6.159, 12.225], [1.195, 6.217, 12.488], [1.887, 11.38, 12.397], [3.236, 3.844, 12.477], [-0.258, 8.933, 12.498], [3.861, 8.862, 12.581], [0.904, 1.344, 12.544], [5.948, 4.834, 14.418], [-0.424, 5.046, 14.25], [-2.102, 7.15, 14.661], [3.815, 6.266, 14.813], [1.227, 3.574, 15.624], [1.742, 10.517, 15.77], [-1.752, 5.147, 16.354], [4.003, 3.946, 16.115], [0.509, 6.57, 16.481], [1.524, 13.743, 16.947], [-1.135, 9.655, 17.471], [4.223, 8.223, 17.659], [0.831, 11.414, 18.14], [0.073, 4.524, 18.084], [3.001, 4.811, 18.452], [-2.422, 6.145, 18.639], [0.872, 2.501, 19.732], [1.419, 9.213, 19.588], [-1.513, 4.039, 20.061], [-0.931, 10.74, 19.948], [0.407, 5.831, 20.577], [1.087, 12.512, 20.6], [-1.468, 8.46, 21.403], [4.064, 7.256, 21.476], [0.582, 10.165, 21.927], [0.041, 3.563, 22.071], [2.907, 3.667, 22.337], [3.422, 10.407, 22.198]]}}, {"contact_face": "(201)", "contact_strains_percent": [1.9, -2.1], "area_angstrom2": 75.2, "formula": "Al81Bi32N81Ni17", "electron_barrier_eV": 3.81, "hole_barrier_eV": 1.8, "interface_energy_J_per_m2": 2.23, "rough_electron_barrier_at_the_opposite_face_eV": 1.88, "k_mesh": [4, 4, 1], "largest_force_eV_per_angstrom": 0.038, "relaxation_settled": true, "thickest_mixed_layer_angstrom": 0.0, "contact_atoms": 49, "contact_atoms_over_3.6_angstrom_from_the_semiconductors": 32, "structure_from_the_learned_potential": {"lattice_angstrom": [[6.212, 5.38, 0.0], [-4.659, 8.069, 0.0], [-4.376, 2.927, 38.478]], "species": ["Bi", "Bi", "Ni", "Ni", "Bi", "Bi", "Bi", "Ni", "Bi", "Ni", "Bi", "Ni", "Bi", "Al", "Al", "Al", "Al", "Al", "Al", "Al", "Al", "Al", "N", "N", "N", "N", "N", "N", "N", "N", "N", "Al", "Al", "Al", "Al", "Al", "Al", "Al", "Al", "Al", "N", "N", "N", "N", "N", "N", "N", "N", "N", "Al", "Al", "Al", "Al", "Al", "Al", "Al", "Al", "Al", "N", "N", "N", "N", "N", "N", "N", "N", "N", "Al", "Al", "Al", "Al", "Al", "Al", "Al", "Al", "Al", "N", "N", "N", "N", "N", "N", "N", "N", "N", "Al", "Al", "Al", "Al", "Al", "Al", "Al", "Al", "Al", "N", "N", "N", "N", "N", "N", "N", "N", "N", "Al", "Al", "Al", "Al", "Al", "Al", "Al", "Al", "Al", "N", "N", "N", "N", "N", "N", "N", "N", "N", "Al", "Al", "Al", "Al", "Al", "Al", "Al", "Al", "Al", "N", "N", "N", "N", "N", "N", "N", "N", "N", "Al", "Al", "Al", "Al", "Al", "Al", "Al", "Al", "Al", "N", "N", "N", "N", "N", "N", "N", "N", "N", "Al", "Al", "Al", "Al", "Al", "Al", "Al", "Al", "Al", "N", "N", "N", "N", "N", "N", "N", "N", "N", "Ni", "Ni", "Bi", "Bi", "Bi", "Bi", "Bi", "Bi", "Ni", "Ni", "Bi", "Bi", "Bi", "Bi", "Ni", "Ni", "Bi", "Bi", "Bi", "Bi", "Ni", "Ni", "Bi", "Bi", "Bi", "Bi", "Ni", "Ni", "Bi", "Bi", "Bi", "Bi", "Ni", "Ni", "Bi", "Bi"], "cartesian_positions_angstrom": [[-1.636, 3.33, -15.248], [1.515, 6.0, -15.354], [-1.221, 5.989, -14.805], [1.874, 8.631, -14.745], [-0.498, 8.303, -13.24], [2.538, 10.813, -13.204], [1.789, 2.448, -13.202], [-0.273, 10.951, -12.938], [5.327, 5.284, -13.03], [2.708, 4.862, -12.794], [-0.051, 4.984, -12.696], [-0.823, 2.508, -12.674], [2.812, 7.437, -12.601], [-0.017, 10.78, -10.424], [3.087, 5.335, -10.303], [-1.502, 2.673, -10.278], [1.547, 2.675, -10.284], [6.154, 5.385, -10.254], [-1.53, 8.085, -10.171], [3.096, 10.762, -10.182], [1.605, 8.061, -10.09], [0.009, 5.371, -9.984], [0.028, 8.984, -9.71], [-3.118, 8.94, -9.722], [1.535, 11.649, -9.71], [3.102, 3.554, -9.687], [-1.571, 6.297, -9.662], [4.614, 6.267, -9.649], [3.162, 8.986, -9.644], [0.026, 3.559, -9.607], [1.572, 6.269, -9.598], [3.109, 3.578, -7.765], [0.006, 8.992, -7.744], [1.534, 11.656, -7.764], [4.642, 6.269, -7.74], [-3.117, 8.967, -7.754], [3.132, 8.974, -7.71], [0.006, 3.554, -7.694], [-1.57, 6.292, -7.696], [1.577, 6.271, -7.68], [-1.549, 8.087, -7.204], [6.21, 5.377, -7.2], [1.558, 8.083, -7.194], [3.094, 10.771, -7.185], [-0.009, 5.378, -7.197], [1.566, 2.675, -7.176], [0.0, 10.764, -7.182], [3.11, 5.36, -7.158], [4.658, 8.057, -7.156], [-3.114, 5.385, -5.255], [-1.552, 8.079, -5.262], [-0.0, 10.764, -5.263], [-1.552, 2.683, -5.246], [-0.001, 5.378, -5.255], [1.553, 8.076, -5.258], [0.0, -0.002, -5.268], [1.562, 2.684, -5.257], [3.112, 5.368, -5.249], [1.55, 11.658, -4.694], [-3.107, 8.961, -4.696], [3.107, 3.58, -4.685], [3.105, 8.969, -4.696], [-1.554, 6.28, -4.706], [-0.0, 8.968, -4.698], [4.662, 6.271, -4.689], [0.003, 3.586, -4.698], [1.553, 6.278, -4.704], [1.553, 11.656, -2.781], [-3.106, 8.966, -2.781], [3.106, 3.586, -2.781], [3.106, 8.966, -2.781], [-1.553, 6.276, -2.781], [0.0, 8.966, -2.781], [4.659, 6.276, -2.781], [0.0, 3.586, -2.781], [1.553, 6.276, -2.781], [-3.106, 5.38, -2.193], [-1.553, 8.069, -2.193], [0.0, 10.759, -2.193], [-1.553, 2.69, -2.193], [0.0, 5.38, -2.193], [1.553, 8.069, -2.193], [0.0, 0.0, -2.193], [1.553, 2.69, -2.193], [3.106, 5.38, -2.193], [-3.106, 5.38, -0.294], [-1.553, 8.069, -0.294], [0.0, 10.759, -0.294], [-1.553, 2.69, -0.294], [0.0, 5.38, -0.294], [1.553, 8.069, -0.294], [0.0, 0.0, -0.294], [1.553, 2.69, -0.294], [3.106, 5.38, -0.294], [1.553, 11.656, 0.294], [-3.106, 8.966, 0.294], [3.106, 3.586, 0.294], [3.106, 8.966, 0.294], [-1.553, 6.276, 0.294], [0.0, 8.966, 0.294], [4.659, 6.276, 0.294], [0.0, 3.586, 0.294], [1.553, 6.276, 0.294], [1.553, 11.656, 2.193], [-3.106, 8.966, 2.193], [3.106, 3.586, 2.193], [3.106, 8.966, 2.193], [-1.553, 6.276, 2.193], [0.0, 8.966, 2.193], [4.659, 6.276, 2.193], [0.0, 3.586, 2.193], [1.553, 6.276, 2.193], [-3.106, 5.38, 2.781], [-1.553, 8.069, 2.781], [0.0, 10.759, 2.781], [-1.553, 2.69, 2.781], [0.0, 5.38, 2.781], [1.553, 8.069, 2.781], [0.0, 0.0, 2.781], [1.553, 2.69, 2.781], [3.106, 5.38, 2.781], [-3.106, 5.382, 4.684], [-1.547, 8.07, 4.689], [0.001, 10.757, 4.69], [-1.554, 2.69, 4.681], [0.001, 5.38, 4.678], [1.549, 8.076, 4.687], [0.002, -0.004, 4.682], [1.555, 2.686, 4.678], [3.107, 5.378, 4.682], [1.553, 11.655, 5.282], [-3.106, 8.963, 5.269], [3.103, 3.584, 5.269], [3.107, 8.97, 5.271], [-1.552, 6.272, 5.273], [-0.001, 8.969, 5.289], [4.662, 6.275, 5.27], [0.002, 3.584, 5.261], [1.553, 6.278, 5.259], [0.004, 3.583, 7.153], [1.556, 6.288, 7.153], [-3.102, 8.953, 7.168], [4.669, 6.273, 7.168], [3.103, 3.58, 7.17], [3.098, 8.975, 7.172], [-1.55, 6.272, 7.175], [1.546, 11.656, 7.193], [-0.003, 8.975, 7.214], [-1.554, 2.696, 7.74], [3.104, 5.381, 7.731], [1.562, 8.067, 7.752], [-4.649, 8.071, 7.776], [1.544, 2.676, 7.76], [-1.562, 8.055, 7.758], [0.015, 5.371, 7.751], [-0.012, 10.779, 7.777], [-3.103, 5.387, 7.785], [-1.546, 2.706, 9.621], [3.094, 5.387, 9.608], [0.046, 5.358, 9.641], [1.524, 2.646, 9.656], [-4.62, 8.033, 9.688], [1.497, 8.088, 9.672], [-1.5, 8.08, 9.67], [-0.014, 10.735, 9.719], [-3.117, 5.421, 9.694], [4.676, 6.267, 10.144], [3.098, 8.982, 10.193], [-0.007, 8.974, 10.192], [3.046, 3.606, 10.225], [-3.077, 8.938, 10.276], [1.53, 11.654, 10.274], [-1.501, 6.258, 10.24], [1.584, 6.293, 10.246], [-0.019, 3.565, 10.257], [1.807, 6.476, 12.19], [-0.313, 3.427, 12.205], [2.269, 3.948, 12.366], [4.628, 6.382, 12.399], [3.035, 8.987, 12.428], [-0.829, 6.117, 12.457], [-2.51, 8.736, 12.645], [1.012, 11.327, 12.857], [-1.223, 10.563, 14.061], [-4.539, 8.157, 14.147], [1.936, 6.615, 14.774], [-0.078, 2.986, 14.808], [-0.02, 8.969, 15.743], [-2.956, 6.433, 15.65], [-2.778, 9.188, 15.697], [0.593, 11.588, 15.634], [2.666, 3.744, 16.285], [5.476, 5.961, 16.625], [-0.088, 5.873, 17.469], [3.117, 8.687, 17.382], [0.487, 8.389, 18.391], [-2.611, 5.817, 18.441], [-2.242, 8.469, 18.366], [0.947, 11.034, 18.454], [2.261, 6.479, 19.764], [-0.871, 3.74, 19.848], [-0.486, 6.446, 20.036], [2.613, 9.144, 19.962], [0.181, 8.822, 21.048], [-2.936, 6.108, 21.072], [2.377, 3.271, 21.009], [5.476, 5.909, 21.003], [3.092, 5.532, 22.454], [-0.009, 2.881, 22.422], [0.382, 5.55, 22.599], [3.465, 8.194, 22.644]]}, "structure_relaxed_in_r2scan": {"lattice_angstrom": [[6.212, 5.38, 0.0], [-4.659, 8.069, 0.0], [-4.328, 2.905, 38.38]], "species": ["Bi", "Bi", "Ni", "Ni", "Bi", "Bi", "Bi", "Ni", "Bi", "Ni", "Bi", "Ni", "Bi", "Al", "Al", "Al", "Al", "Al", "Al", "Al", "Al", "Al", "N", "N", "N", "N", "N", "N", "N", "N", "N", "Al", "Al", "Al", "Al", "Al", "Al", "Al", "Al", "Al", "N", "N", "N", "N", "N", "N", "N", "N", "N", "Al", "Al", "Al", "Al", "Al", "Al", "Al", "Al", "Al", "N", "N", "N", "N", "N", "N", "N", "N", "N", "Al", "Al", "Al", "Al", "Al", "Al", "Al", "Al", "Al", "N", "N", "N", "N", "N", "N", "N", "N", "N", "Al", "Al", "Al", "Al", "Al", "Al", "Al", "Al", "Al", "N", "N", "N", "N", "N", "N", "N", "N", "N", "Al", "Al", "Al", "Al", "Al", "Al", "Al", "Al", "Al", "N", "N", "N", "N", "N", "N", "N", "N", "N", "Al", "Al", "Al", "Al", "Al", "Al", "Al", "Al", "Al", "N", "N", "N", "N", "N", "N", "N", "N", "N", "Al", "Al", "Al", "Al", "Al", "Al", "Al", "Al", "Al", "N", "N", "N", "N", "N", "N", "N", "N", "N", "Al", "Al", "Al", "Al", "Al", "Al", "Al", "Al", "Al", "N", "N", "N", "N", "N", "N", "N", "N", "N", "Ni", "Ni", "Bi", "Bi", "Bi", "Bi", "Bi", "Bi", "Ni", "Ni", "Bi", "Bi", "Bi", "Bi", "Ni", "Ni", "Bi", "Bi", "Bi", "Bi", "Ni", "Ni", "Bi", "Bi", "Bi", "Bi", "Ni", "Ni", "Bi", "Bi", "Bi", "Bi", "Ni", "Ni", "Bi", "Bi"], "cartesian_positions_angstrom": [[-1.719, 3.33, -15.268], [1.413, 6.045, -15.364], [-1.349, 6.047, -14.743], [1.779, 8.704, -14.73], [-0.625, 8.281, -13.149], [2.562, 10.88, -13.163], [1.761, 2.417, -13.197], [-0.275, 10.921, -12.863], [5.301, 5.24, -13.028], [2.674, 4.792, -12.649], [-0.145, 4.91, -12.733], [-0.871, 2.42, -12.675], [2.715, 7.417, -12.641], [-0.018, 10.785, -10.412], [3.079, 5.341, -10.298], [-1.508, 2.675, -10.314], [1.561, 2.686, -10.307], [6.159, 5.38, -10.293], [-1.524, 8.072, -10.242], [3.1, 10.761, -10.23], [1.594, 8.059, -10.153], [0.004, 5.375, -10.065], [0.024, 8.986, -9.701], [-3.11, 8.941, -9.728], [1.542, 11.648, -9.699], [3.106, 3.559, -9.658], [-1.57, 6.293, -9.651], [4.62, 6.271, -9.655], [3.153, 8.984, -9.65], [0.025, 3.565, -9.619], [1.556, 6.271, -9.599], [3.11, 3.577, -7.763], [0.007, 8.988, -7.768], [1.54, 11.655, -7.781], [4.646, 6.272, -7.76], [-3.111, 8.963, -7.785], [3.13, 8.973, -7.74], [0.008, 3.561, -7.724], [-1.566, 6.288, -7.726], [1.568, 6.272, -7.706], [-1.548, 8.084, -7.191], [6.212, 5.379, -7.193], [1.558, 8.081, -7.182], [3.098, 10.768, -7.174], [-0.008, 5.376, -7.177], [1.563, 2.673, -7.169], [0.004, 10.762, -7.171], [3.11, 5.366, -7.154], [4.661, 8.061, -7.155], [-3.111, 5.384, -5.265], [-1.552, 8.077, -5.272], [0.002, 10.762, -5.267], [-1.552, 2.685, -5.256], [-0.002, 5.378, -5.262], [1.553, 8.076, -5.267], [0.002, -0.001, -5.277], [1.559, 2.682, -5.265], [3.111, 5.372, -5.257], [1.552, 11.659, -4.687], [-3.106, 8.962, -4.688], [3.107, 3.581, -4.682], [3.107, 8.969, -4.688], [-1.554, 6.28, -4.694], [0.0, 8.967, -4.689], [4.662, 6.272, -4.684], [0.004, 3.585, -4.689], [1.553, 6.278, -4.694], [1.553, 11.656, -2.781], [-3.106, 8.966, -2.781], [3.106, 3.586, -2.781], [3.106, 8.966, -2.781], [-1.553, 6.276, -2.781], [0.0, 8.966, -2.781], [4.659, 6.276, -2.781], [0.0, 3.586, -2.781], [1.553, 6.276, -2.781], [-3.106, 5.38, -2.193], [-1.553, 8.069, -2.193], [0.0, 10.759, -2.193], [-1.553, 2.69, -2.193], [0.0, 5.38, -2.193], [1.553, 8.069, -2.193], [0.0, 0.0, -2.193], [1.553, 2.69, -2.193], [3.106, 5.38, -2.193], [-3.106, 5.38, -0.294], [-1.553, 8.069, -0.294], [0.0, 10.759, -0.294], [-1.553, 2.69, -0.294], [0.0, 5.38, -0.294], [1.553, 8.069, -0.294], [0.0, 0.0, -0.294], [1.553, 2.69, -0.294], [3.106, 5.38, -0.294], [1.553, 11.656, 0.294], [-3.106, 8.966, 0.294], [3.106, 3.586, 0.294], [3.106, 8.966, 0.294], [-1.553, 6.276, 0.294], [0.0, 8.966, 0.294], [4.659, 6.276, 0.294], [0.0, 3.586, 0.294], [1.553, 6.276, 0.294], [1.553, 11.656, 2.193], [-3.106, 8.966, 2.193], [3.106, 3.586, 2.193], [3.106, 8.966, 2.193], [-1.553, 6.276, 2.193], [0.0, 8.966, 2.193], [4.659, 6.276, 2.193], [0.0, 3.586, 2.193], [1.553, 6.276, 2.193], [-3.106, 5.38, 2.781], [-1.553, 8.069, 2.781], [0.0, 10.759, 2.781], [-1.553, 2.69, 2.781], [0.0, 5.38, 2.781], [1.553, 8.069, 2.781], [0.0, 0.0, 2.781], [1.553, 2.69, 2.781], [3.106, 5.38, 2.781], [-3.108, 5.384, 4.688], [-1.547, 8.071, 4.693], [0.001, 10.758, 4.696], [-1.554, 2.691, 4.685], [0.001, 5.38, 4.683], [1.549, 8.076, 4.692], [0.002, -0.004, 4.688], [1.554, 2.687, 4.682], [3.107, 5.379, 4.686], [1.554, 11.656, 5.279], [-3.105, 8.965, 5.261], [3.102, 3.586, 5.263], [3.107, 8.972, 5.262], [-1.551, 6.274, 5.264], [-0.001, 8.969, 5.283], [4.662, 6.277, 5.262], [0.002, 3.585, 5.258], [1.554, 6.278, 5.254], [0.005, 3.583, 7.156], [1.558, 6.289, 7.155], [-3.101, 8.956, 7.165], [4.668, 6.275, 7.166], [3.105, 3.581, 7.17], [3.1, 8.977, 7.168], [-1.55, 6.274, 7.17], [1.546, 11.658, 7.201], [-0.003, 8.978, 7.218], [-1.555, 2.697, 7.731], [3.107, 5.382, 7.724], [1.565, 8.07, 7.74], [-4.65, 8.08, 7.76], [1.546, 2.678, 7.752], [-1.563, 8.056, 7.748], [0.014, 5.374, 7.736], [-0.014, 10.781, 7.767], [-3.097, 5.386, 7.769], [-1.546, 2.714, 9.619], [3.093, 5.389, 9.61], [0.045, 5.361, 9.632], [1.527, 2.655, 9.656], [-4.625, 8.033, 9.68], [1.499, 8.092, 9.667], [-1.5, 8.085, 9.668], [-0.006, 10.744, 9.724], [-3.122, 5.429, 9.688], [4.674, 6.276, 10.142], [3.099, 8.988, 10.188], [-0.005, 8.977, 10.171], [3.044, 3.612, 10.223], [-3.078, 8.942, 10.268], [1.535, 11.661, 10.234], [-1.496, 6.263, 10.23], [1.579, 6.297, 10.21], [-0.017, 3.572, 10.228], [1.78, 6.463, 12.173], [-0.326, 3.455, 12.189], [2.274, 3.953, 12.38], [4.601, 6.409, 12.376], [3.041, 9.02, 12.418], [-0.843, 6.146, 12.441], [-2.596, 8.76, 12.631], [0.96, 11.328, 12.973], [-1.26, 10.54, 14.108], [-4.59, 8.228, 14.163], [1.95, 6.595, 14.76], [-0.153, 3.075, 14.816], [-0.075, 8.972, 15.761], [-3.027, 6.527, 15.629], [-2.894, 9.301, 15.757], [0.544, 11.634, 15.648], [2.63, 3.752, 16.297], [5.434, 6.035, 16.625], [-0.112, 5.848, 17.364], [3.087, 8.757, 17.226], [0.516, 8.352, 18.404], [-2.6, 5.774, 18.459], [-2.216, 8.441, 18.357], [0.907, 11.031, 18.432], [2.283, 6.441, 19.66], [-0.847, 3.709, 19.748], [-0.479, 6.425, 19.947], [2.621, 9.129, 19.839], [0.206, 8.781, 21.02], [-2.907, 6.042, 21.081], [2.385, 3.216, 20.908], [5.525, 5.832, 20.921], [3.129, 5.458, 22.283], [-0.005, 2.816, 22.294], [0.371, 5.498, 22.465], [3.461, 8.118, 22.486]]}}, {"contact_face": "(110)", "contact_strains_percent": [4.3, -3.6], "area_angstrom2": 75.2, "formula": "Al81Bi32N81Ni18", "electron_barrier_eV": 3.39, "hole_barrier_eV": 2.22, "interface_energy_J_per_m2": 2.25, "rough_electron_barrier_at_the_opposite_face_eV": 2.09, "k_mesh": [6, 2, 1], "largest_force_eV_per_angstrom": 0.066, "relaxation_settled": true, "thickest_mixed_layer_angstrom": 0.0, "contact_atoms": 50, "contact_atoms_over_3.6_angstrom_from_the_semiconductors": 34, "structure_from_the_learned_potential": {"lattice_angstrom": [[4.659, 2.69, 0.0], [-9.318, 10.759, 0.0], [0.99, -3.423, 38.924]], "species": ["Bi", "Bi", "Ni", "Ni", "Bi", "Bi", "Bi", "Bi", "Ni", "Bi", "Bi", "Ni", "Ni", "Al", "Al", "Al", "Al", "Al", "Al", "Al", "Al", "Al", "N", "N", "N", "N", "N", "N", "N", "N", "N", "Al", "Al", "Al", "Al", "Al", "Al", "Al", "Al", "Al", "N", "N", "N", "N", "N", "N", "N", "N", "N", "Al", "Al", "Al", "Al", "Al", "Al", "Al", "Al", "Al", "N", "N", "N", "N", "N", "N", "N", "N", "N", "Al", "Al", "Al", "Al", "Al", "Al", "Al", "Al", "Al", "N", "N", "N", "N", "N", "N", "N", "N", "N", "Al", "Al", "Al", "Al", "Al", "Al", "Al", "Al", "Al", "N", "N", "N", "N", "N", "N", "N", "N", "N", "Al", "Al", "Al", "Al", "Al", "Al", "Al", "Al", "Al", "N", "N", "N", "N", "N", "N", "N", "N", "N", "Al", "Al", "Al", "Al", "Al", "Al", "Al", "Al", "Al", "N", "N", "N", "N", "N", "N", "N", "N", "N", "Al", "Al", "Al", "Al", "Al", "Al", "Al", "Al", "Al", "N", "N", "N", "N", "N", "N", "N", "N", "N", "Al", "Al", "Al", "Al", "Al", "Al", "Al", "Al", "Al", "N", "N", "N", "N", "N", "N", "N", "N", "N", "Ni", "Bi", "Ni", "Ni", "Bi", "Bi", "Bi", "Bi", "Bi", "Ni", "Ni", "Bi", "Bi", "Bi", "Bi", "Ni", "Ni", "Bi", "Bi", "Bi", "Bi", "Ni", "Ni", "Bi", "Bi", "Bi", "Bi", "Ni", "Ni", "Bi", "Bi", "Bi", "Bi", "Ni", "Ni", "Bi", "Bi"], "cartesian_positions_angstrom": [[-5.255, 7.54, -15.229], [-0.538, 2.415, -15.369], [1.422, 5.047, -14.985], [-3.464, 9.762, -14.87], [-7.848, 9.689, -14.071], [-3.12, 4.739, -13.466], [-1.963, 7.769, -13.235], [3.279, 2.668, -12.862], [-1.642, 2.631, -12.916], [-4.853, 9.576, -12.654], [0.398, 4.338, -12.746], [-4.556, 6.709, -12.245], [-6.83, 7.664, -12.697], [-1.561, 2.673, -10.371], [-3.149, 5.407, -10.32], [-1.557, 8.117, -10.291], [4.602, 2.696, -10.256], [-4.653, 8.026, -10.169], [-3.048, 10.726, -10.304], [1.587, 2.701, -10.215], [-6.171, 10.751, -10.078], [0.006, 5.361, -10.117], [-7.768, 11.642, -9.735], [-1.57, 6.286, -9.746], [-3.094, 3.61, -9.709], [-4.604, 11.658, -9.685], [-6.202, 8.958, -9.622], [-3.105, 8.956, -9.639], [3.096, 3.615, -9.608], [-0.008, 3.541, -9.66], [-4.672, 6.244, -9.602], [-3.09, 3.596, -7.765], [-1.568, 6.284, -7.766], [1.541, 0.902, -7.745], [-4.631, 11.663, -7.738], [-3.103, 8.964, -7.726], [-6.211, 8.952, -7.702], [3.1, 3.602, -7.718], [-0.012, 3.568, -7.734], [-4.66, 6.261, -7.695], [-0.001, 5.384, -7.231], [-6.208, 10.771, -7.214], [-9.315, 10.762, -7.186], [1.55, 2.683, -7.184], [-3.105, 10.755, -7.16], [-3.095, 5.375, -7.18], [-1.562, 2.697, -7.161], [-1.559, 8.057, -7.168], [-4.655, 8.064, -7.163], [-6.211, 10.764, -5.268], [-4.655, 8.067, -5.249], [-3.106, 10.756, -5.248], [-3.1, 5.375, -5.26], [-1.554, 8.062, -5.253], [-1.557, 2.694, -5.254], [0.0, 5.382, -5.28], [0.001, 0.002, -5.26], [1.552, 2.689, -5.26], [1.554, 0.896, -4.696], [-6.211, 8.971, -4.697], [-4.662, 11.657, -4.695], [-4.657, 6.272, -4.694], [-3.104, 8.964, -4.686], [-3.111, 3.584, -4.693], [-1.55, 6.27, -4.693], [3.105, 3.585, -4.695], [0.0, 3.59, -4.699], [1.553, 0.897, -2.781], [-6.212, 8.966, -2.781], [-4.659, 11.656, -2.781], [-4.659, 6.276, -2.781], [-3.106, 8.966, -2.781], [-3.106, 3.586, -2.781], [-1.553, 6.276, -2.781], [3.106, 3.586, -2.781], [0.0, 3.586, -2.781], [-6.212, 10.759, -2.193], [-4.659, 8.069, -2.193], [-3.106, 10.759, -2.193], [-3.106, 5.38, -2.193], [-1.553, 8.069, -2.193], [-1.553, 2.69, -2.193], [0.0, 5.38, -2.193], [0.0, 0.0, -2.193], [1.553, 2.69, -2.193], [-6.212, 10.759, -0.294], [-4.659, 8.069, -0.294], [-3.106, 10.759, -0.294], [-3.106, 5.38, -0.294], [-1.553, 8.069, -0.294], [-1.553, 2.69, -0.294], [0.0, 5.38, -0.294], [0.0, 0.0, -0.294], [1.553, 2.69, -0.294], [1.553, 0.897, 0.294], [-6.212, 8.966, 0.294], [-4.659, 11.656, 0.294], [-4.659, 6.276, 0.294], [-3.106, 8.966, 0.294], [-3.106, 3.586, 0.294], [-1.553, 6.276, 0.294], [3.106, 3.586, 0.294], [0.0, 3.586, 0.294], [1.553, 0.897, 2.193], [-6.212, 8.966, 2.193], [-4.659, 11.656, 2.193], [-4.659, 6.276, 2.193], [-3.106, 8.966, 2.193], [-3.106, 3.586, 2.193], [-1.553, 6.276, 2.193], [3.106, 3.586, 2.193], [0.0, 3.586, 2.193], [-6.212, 10.759, 2.781], [-4.659, 8.069, 2.781], [-3.106, 10.759, 2.781], [-3.106, 5.38, 2.781], [-1.553, 8.069, 2.781], [-1.553, 2.69, 2.781], [0.0, 5.38, 2.781], [0.0, 0.0, 2.781], [1.553, 2.69, 2.781], [-6.213, 10.765, 4.674], [-4.658, 8.067, 4.681], [-3.108, 10.765, 4.674], [-3.103, 5.374, 4.68], [-1.548, 8.062, 4.672], [-1.554, 2.69, 4.687], [0.003, 5.377, 4.685], [-0.001, 0.004, 4.686], [1.555, 2.692, 4.686], [1.554, 0.898, 5.285], [-6.216, 8.976, 5.255], [-4.665, 11.66, 5.278], [-4.658, 6.267, 5.261], [-3.097, 8.969, 5.246], [-3.106, 3.583, 5.287], [-1.551, 6.269, 5.273], [3.105, 3.588, 5.294], [0.001, 3.582, 5.281], [-6.216, 8.976, 7.143], [-3.084, 8.967, 7.134], [-4.664, 6.26, 7.157], [-0.003, 3.587, 7.181], [-4.661, 11.654, 7.176], [-7.759, 11.654, 7.183], [-1.557, 6.27, 7.174], [3.104, 3.595, 7.2], [1.548, 6.28, 7.195], [-4.651, 8.076, 7.661], [-3.101, 10.76, 7.736], [-9.312, 10.759, 7.787], [1.548, 2.683, 7.79], [-1.553, 2.702, 7.802], [-0.005, 5.374, 7.778], [-1.556, 8.057, 7.763], [-6.21, 10.753, 7.796], [-3.112, 5.387, 7.776], [-4.624, 8.075, 9.511], [-3.082, 10.739, 9.63], [-9.308, 10.745, 9.676], [1.541, 2.698, 9.687], [-1.545, 2.739, 9.711], [-0.025, 5.365, 9.684], [-6.179, 10.709, 9.708], [-1.558, 8.052, 9.692], [-3.135, 5.431, 9.687], [-3.125, 8.959, 10.182], [3.113, 3.606, 10.2], [-6.171, 8.898, 10.211], [-4.705, 6.334, 10.193], [-4.629, 11.641, 10.236], [1.52, 6.305, 10.228], [-7.742, 11.637, 10.279], [0.02, 3.586, 10.314], [-1.563, 6.261, 10.282], [-3.168, 9.053, 12.099], [-5.537, 7.603, 12.148], [-1.509, 5.919, 12.192], [0.331, 3.945, 12.191], [3.02, 3.678, 12.505], [0.966, 6.684, 12.444], [1.594, 0.904, 12.545], [-4.413, 11.33, 12.569], [-2.72, 7.34, 14.001], [1.667, 4.926, 14.311], [-2.769, 9.941, 14.447], [-0.935, 4.259, 14.447], [-5.847, 9.449, 15.053], [-0.774, 8.976, 16.059], [3.702, 3.846, 15.886], [-3.721, 8.374, 16.374], [0.827, 3.298, 16.285], [-3.528, 11.026, 16.882], [1.051, 5.882, 16.777], [-7.082, 12.108, 17.491], [-2.323, 6.488, 17.79], [2.443, 3.934, 18.259], [-2.177, 9.125, 18.372], [-0.41, 3.323, 18.616], [-5.054, 8.567, 18.74], [-0.241, 8.043, 19.95], [-4.837, 13.514, 19.63], [-3.089, 7.445, 20.234], [1.595, 2.183, 20.065], [-2.892, 10.037, 20.889], [1.758, 4.762, 20.795], [-6.399, 11.045, 21.563], [-1.782, 5.459, 21.591], [3.278, 2.899, 21.951], [-1.554, 8.082, 22.308], [0.32, 2.242, 22.508], [-4.411, 7.55, 22.604]]}, "structure_relaxed_in_r2scan": {"lattice_angstrom": [[4.659, 2.69, 0.0], [-9.318, 10.759, 0.0], [0.933, -3.455, 38.821]], "species": ["Bi", "Bi", "Ni", "Ni", "Bi", "Bi", "Bi", "Bi", "Ni", "Bi", "Bi", "Ni", "Ni", "Al", "Al", "Al", "Al", "Al", "Al", "Al", "Al", "Al", "N", "N", "N", "N", "N", "N", "N", "N", "N", "Al", "Al", "Al", "Al", "Al", "Al", "Al", "Al", "Al", "N", "N", "N", "N", "N", "N", "N", "N", "N", "Al", "Al", "Al", "Al", "Al", "Al", "Al", "Al", "Al", "N", "N", "N", "N", "N", "N", "N", "N", "N", "Al", "Al", "Al", "Al", "Al", "Al", "Al", "Al", "Al", "N", "N", "N", "N", "N", "N", "N", "N", "N", "Al", "Al", "Al", "Al", "Al", "Al", "Al", "Al", "Al", "N", "N", "N", "N", "N", "N", "N", "N", "N", "Al", "Al", "Al", "Al", "Al", "Al", "Al", "Al", "Al", "N", "N", "N", "N", "N", "N", "N", "N", "N", "Al", "Al", "Al", "Al", "Al", "Al", "Al", "Al", "Al", "N", "N", "N", "N", "N", "N", "N", "N", "N", "Al", "Al", "Al", "Al", "Al", "Al", "Al", "Al", "Al", "N", "N", "N", "N", "N", "N", "N", "N", "N", "Al", "Al", "Al", "Al", "Al", "Al", "Al", "Al", "Al", "N", "N", "N", "N", "N", "N", "N", "N", "N", "Ni", "Bi", "Ni", "Ni", "Bi", "Bi", "Bi", "Bi", "Bi", "Ni", "Ni", "Bi", "Bi", "Bi", "Bi", "Ni", "Ni", "Bi", "Bi", "Bi", "Bi", "Ni", "Ni", "Bi", "Bi", "Bi", "Bi", "Ni", "Ni", "Bi", "Bi", "Bi", "Bi", "Ni", "Ni", "Bi", "Bi"], "cartesian_positions_angstrom": [[-5.178, 7.535, -15.134], [-0.429, 2.44, -15.318], [1.493, 4.813, -14.968], [-3.316, 9.721, -14.823], [-7.77, 9.677, -14.011], [-3.089, 4.622, -13.634], [-1.991, 7.722, -13.234], [3.314, 2.599, -12.84], [-1.614, 2.571, -12.875], [-4.796, 9.668, -12.665], [0.416, 4.318, -12.694], [-4.482, 6.57, -12.32], [-6.722, 7.622, -12.616], [-1.565, 2.674, -10.383], [-3.159, 5.421, -10.345], [-1.558, 8.124, -10.297], [4.601, 2.692, -10.287], [-4.673, 8.022, -10.255], [-3.041, 10.719, -10.326], [1.58, 2.708, -10.237], [-6.16, 10.749, -10.132], [0.009, 5.367, -10.155], [-7.765, 11.641, -9.742], [-1.568, 6.289, -9.743], [-3.1, 3.622, -9.707], [-4.605, 11.66, -9.677], [-6.202, 8.966, -9.623], [-3.121, 8.943, -9.644], [3.095, 3.61, -9.607], [-0.011, 3.552, -9.644], [-4.68, 6.257, -9.593], [-3.094, 3.603, -7.784], [-1.569, 6.287, -7.79], [1.543, 0.898, -7.773], [-4.632, 11.662, -7.758], [-3.112, 8.96, -7.751], [-6.21, 8.954, -7.729], [3.099, 3.602, -7.732], [-0.014, 3.571, -7.748], [-4.664, 6.271, -7.714], [-0.003, 5.388, -7.215], [-6.21, 10.771, -7.2], [-9.314, 10.763, -7.176], [1.547, 2.681, -7.176], [-3.105, 10.753, -7.157], [-3.098, 5.382, -7.172], [-1.566, 2.699, -7.155], [-1.562, 8.06, -7.162], [-4.66, 8.068, -7.148], [-6.213, 10.766, -5.276], [-4.658, 8.07, -5.254], [-3.107, 10.757, -5.259], [-3.102, 5.378, -5.268], [-1.557, 8.063, -5.262], [-1.56, 2.696, -5.261], [-0.002, 5.385, -5.287], [0.001, 0.002, -5.268], [1.549, 2.688, -5.268], [1.553, 0.897, -4.686], [-6.214, 8.973, -4.687], [-4.662, 11.658, -4.688], [-4.659, 6.274, -4.686], [-3.105, 8.966, -4.678], [-3.113, 3.587, -4.685], [-1.551, 6.272, -4.684], [3.105, 3.586, -4.689], [-0.001, 3.592, -4.692], [1.553, 0.897, -2.781], [-6.212, 8.966, -2.781], [-4.659, 11.656, -2.781], [-4.659, 6.276, -2.781], [-3.106, 8.966, -2.781], [-3.106, 3.586, -2.781], [-1.553, 6.276, -2.781], [3.106, 3.586, -2.781], [0.0, 3.586, -2.781], [-6.212, 10.759, -2.193], [-4.659, 8.069, -2.193], [-3.106, 10.759, -2.193], [-3.106, 5.38, -2.193], [-1.553, 8.069, -2.193], [-1.553, 2.69, -2.193], [0.0, 5.38, -2.193], [0.0, 0.0, -2.193], [1.553, 2.69, -2.193], [-6.212, 10.759, -0.294], [-4.659, 8.069, -0.294], [-3.106, 10.759, -0.294], [-3.106, 5.38, -0.294], [-1.553, 8.069, -0.294], [-1.553, 2.69, -0.294], [0.0, 5.38, -0.294], [0.0, 0.0, -0.294], [1.553, 2.69, -0.294], [1.553, 0.897, 0.294], [-6.212, 8.966, 0.294], [-4.659, 11.656, 0.294], [-4.659, 6.276, 0.294], [-3.106, 8.966, 0.294], [-3.106, 3.586, 0.294], [-1.553, 6.276, 0.294], [3.106, 3.586, 0.294], [0.0, 3.586, 0.294], [1.553, 0.897, 2.193], [-6.212, 8.966, 2.193], [-4.659, 11.656, 2.193], [-4.659, 6.276, 2.193], [-3.106, 8.966, 2.193], [-3.106, 3.586, 2.193], [-1.553, 6.276, 2.193], [3.106, 3.586, 2.193], [0.0, 3.586, 2.193], [-6.212, 10.759, 2.781], [-4.659, 8.069, 2.781], [-3.106, 10.759, 2.781], [-3.106, 5.38, 2.781], [-1.553, 8.069, 2.781], [-1.553, 2.69, 2.781], [0.0, 5.38, 2.781], [0.0, 0.0, 2.781], [1.553, 2.69, 2.781], [-6.215, 10.766, 4.679], [-4.659, 8.07, 4.688], [-3.11, 10.765, 4.681], [-3.107, 5.377, 4.684], [-1.552, 8.065, 4.678], [-1.555, 2.692, 4.691], [-0.001, 5.38, 4.689], [-0.004, 0.004, 4.69], [1.553, 2.692, 4.691], [1.552, 0.898, 5.278], [-6.218, 8.978, 5.251], [-4.668, 11.661, 5.273], [-4.66, 6.27, 5.255], [-3.099, 8.972, 5.244], [-3.107, 3.586, 5.276], [-1.555, 6.272, 5.265], [3.104, 3.589, 5.285], [0.0, 3.585, 5.274], [-6.22, 8.979, 7.148], [-3.09, 8.97, 7.141], [-4.667, 6.262, 7.159], [-0.003, 3.591, 7.182], [-4.666, 11.658, 7.18], [-7.761, 11.657, 7.184], [-1.56, 6.272, 7.174], [3.104, 3.599, 7.199], [1.543, 6.284, 7.189], [-4.657, 8.078, 7.653], [-3.107, 10.767, 7.721], [-9.314, 10.764, 7.778], [1.551, 2.686, 7.772], [-1.558, 2.706, 7.776], [-0.006, 5.378, 7.762], [-1.559, 8.059, 7.745], [-6.216, 10.758, 7.792], [-3.115, 5.388, 7.762], [-4.63, 8.077, 9.513], [-3.089, 10.743, 9.626], [-9.313, 10.755, 9.682], [1.538, 2.708, 9.678], [-1.552, 2.745, 9.691], [-0.029, 5.368, 9.68], [-6.183, 10.712, 9.718], [-1.563, 8.054, 9.683], [-3.14, 5.431, 9.686], [-3.129, 8.963, 10.142], [3.108, 3.616, 10.186], [-6.179, 8.897, 10.198], [-4.709, 6.332, 10.171], [-4.632, 11.65, 10.227], [1.514, 6.306, 10.213], [-7.745, 11.653, 10.278], [0.014, 3.59, 10.264], [-1.569, 6.262, 10.256], [-3.22, 9.094, 12.066], [-5.554, 7.579, 12.153], [-1.49, 5.91, 12.176], [0.243, 3.819, 12.205], [3.014, 3.81, 12.486], [0.998, 6.635, 12.445], [1.563, 1.006, 12.542], [-4.398, 11.372, 12.58], [-2.666, 7.387, 13.966], [1.631, 4.858, 14.384], [-2.733, 10.022, 14.429], [-0.959, 4.229, 14.51], [-5.78, 9.456, 15.003], [-0.748, 9.0, 16.043], [3.728, 3.809, 15.867], [-3.626, 8.411, 16.307], [0.918, 3.227, 16.241], [-3.501, 11.045, 16.892], [1.042, 5.855, 16.831], [-7.028, 12.054, 17.492], [-2.272, 6.458, 17.728], [2.435, 3.916, 18.231], [-2.206, 9.117, 18.351], [-0.378, 3.27, 18.566], [-4.988, 8.522, 18.706], [-0.217, 8.025, 19.914], [-4.841, 13.519, 19.661], [-2.978, 7.414, 20.185], [1.654, 2.164, 20.039], [-2.893, 10.019, 20.881], [1.774, 4.76, 20.763], [-6.349, 10.964, 21.422], [-1.674, 5.393, 21.493], [3.232, 2.829, 22.015], [-1.572, 8.014, 22.304], [0.327, 2.185, 22.461], [-4.368, 7.436, 22.512]]}}], "run_times": ["structure search with the learned potential PET-MAD, 4 runs (193 to 212 atoms): 764 to 1,078 s each on 16 vCPUs (AMD EPYC).", "r²SCAN relaxation in our DFT code, 4 runs (193 to 212 atoms): 378 to 1,099 s each on 16 vCPUs (Intel Xeon).", "r²SCAN single point in our DFT code (193 atoms): 1,917 s on 16 vCPUs (Intel Xeon).", "r²SCAN single point in our DFT code, 3 runs (211 to 212 atoms): 365 to 401 s each on 16 vCPUs (Intel Xeon)."]}